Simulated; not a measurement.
{"formula": "Ca3(PO4)2", "space_group": "R-3m", "property": "infrared spectrum", "method": {"name": "r²SCAN, from the harmonic vibrations at Γ and the Born charges", "program": "dft", "known_error": "In our tests of r²SCAN on 200 measured infrared and Raman lines of 41 crystals, half of the frequencies were within 1.6% and nine in ten within 7%, soft ones worst, but no intensity was compared with a measurement."}, "notes": ["By symmetry, the optical modes are 5A1g + 6Eg, seen in Raman spectra alone; 5A2u + 6Eu, seen in infrared spectra alone; and A1u + A2g, seen in neither.", "The lines are at their harmonic, transverse frequencies, and a negative one is imaginary. Stability away from Γ wasn't calculated. Intensities are areas, averaged over directions and for a mole of the formula as it's written. A relative one has the largest as 100, and is null where symmetry forbids the line. Brackets give the direction of the field that is absorbed. Only the main shares of the kinetic energy are given. A line with no motion named may still stretch bonds.", "The remaining notes are on the crystal's structure and ground state.", "The measured crystal that matches it was made under high pressure, and may be only metastable at normal pressure.", "A real form can lie above another if it is made at high pressure or temperature. DFT can also misrank two forms, as r²SCAN puts rutile above anatase, and hcp Co above bcc.", "The gap in r²SCAN is typically 20 to 30% too narrow, by our tests."], "caution": "Some of these results are doubtful; see the notes after them.", "structure": {"cell": {"a": 5.245, "c": 18.638}, "sites": [["Ca", "3a", 0, 0, 0], ["Ca", "6c", 0, 0, 0.2032], ["P", "6c", 0, 0, 0.4051], ["O", "6c", 0, 0, 0.3233], ["O", "18h", 0.1602, 0.8398, 0.567]], "relaxed_in": "r²SCAN", "starting_structure": "a measured one from the Crystallography Open Database"}, "values": {"infrared_active_lines": 11, "strongest_line_cm-1": null, "as_calculated_for_the_unstable_structure": {"strongest_line_cm-1": 1012, "its_intensity_km_per_mol": 3348, "total_intensity_km_per_mol": 8921, "highest_polar_longitudinal_frequency_cm-1": 1195, "lines": [{"frequency_cm-1": -46, "symmetry": "A2g", "relative_intensity": null, "raman_active": false, "kinetic_energy": "O 100%", "motion": "turns PO₄ groups"}, {"frequency_cm-1": 69, "symmetry": "Eu (⊥ c)", "relative_intensity": 11, "raman_active": false, "kinetic_energy": "Ca 57%, O 42%"}, {"frequency_cm-1": 116, "symmetry": "Eu (⊥ c)", "relative_intensity": 39, "raman_active": false, "kinetic_energy": "Ca 72%, O 23%"}, {"frequency_cm-1": 123, "symmetry": "A1u", "relative_intensity": null, "raman_active": false, "kinetic_energy": "O 100%", "motion": "turns PO₄ groups"}, {"frequency_cm-1": 160, "symmetry": "Eg", "relative_intensity": null, "raman_active": true, "kinetic_energy": "Ca 48%, O 37%"}, {"frequency_cm-1": 191, "symmetry": "Eg", "relative_intensity": null, "raman_active": true, "kinetic_energy": "O 52%, Ca 35%"}, {"frequency_cm-1": 210, "symmetry": "A1g", "relative_intensity": null, "raman_active": true, "kinetic_energy": "Ca 72%"}, {"frequency_cm-1": 225, "symmetry": "Eg", "relative_intensity": null, "raman_active": true, "kinetic_energy": "O 81%, Ca 16%", "motion": "turns PO₄ groups"}, {"frequency_cm-1": 247, "symmetry": "Eu (⊥ c)", "relative_intensity": 8, "raman_active": false, "kinetic_energy": "O 69%, Ca 30%", "motion": "turns PO₄ groups"}, {"frequency_cm-1": 255, "symmetry": "A2u (∥ c)", "relative_intensity": 15, "raman_active": false, "kinetic_energy": "Ca 72%, O 17%"}, {"frequency_cm-1": 292, "symmetry": "A2u (∥ c)", "relative_intensity": 15, "raman_active": false, "kinetic_energy": "Ca 87%"}, {"frequency_cm-1": 294, "symmetry": "A1g", "relative_intensity": null, "raman_active": true, "kinetic_energy": "O 48%, Ca 27%, P 26%", "motion": "shifts PO₄ groups"}, {"frequency_cm-1": 405, "symmetry": "Eg", "relative_intensity": null, "raman_active": true, "kinetic_energy": "O 98%", "motion": "bends PO₄ groups"}, {"frequency_cm-1": 457, "symmetry": "Eu (⊥ c)", "relative_intensity": 0, "raman_active": false, "kinetic_energy": "O 99%", "motion": "bends PO₄ groups"}, {"frequency_cm-1": 552, "symmetry": "Eu (⊥ c)", "relative_intensity": 10, "raman_active": false, "kinetic_energy": "O 69%, P 29%", "motion": "bends PO₄ groups"}, {"frequency_cm-1": 562, "symmetry": "A2u (∥ c)", "relative_intensity": 11, "raman_active": false, "kinetic_energy": "O 69%, P 29%", "motion": "bends PO₄ groups"}, {"frequency_cm-1": 566, "symmetry": "Eg", "relative_intensity": null, "raman_active": true, "kinetic_energy": "O 74%, P 26%", "motion": "bends PO₄ groups"}, {"frequency_cm-1": 637, "symmetry": "A1g", "relative_intensity": null, "raman_active": true, "kinetic_energy": "O 82%, P 17%", "motion": "bends PO₄ groups"}, {"frequency_cm-1": 967, "symmetry": "A2u (∥ c)", "relative_intensity": 4, "raman_active": false, "kinetic_energy": "O 97%", "motion": "stretches P–O symmetrically"}, {"frequency_cm-1": 976, "symmetry": "A1g", "relative_intensity": null, "raman_active": true, "kinetic_energy": "O 99%", "motion": "stretches P–O symmetrically"}, {"frequency_cm-1": 1003, "symmetry": "Eg", "relative_intensity": null, "raman_active": true, "kinetic_energy": "O 57%, P 43%", "motion": "stretches P–O antisymmetrically"}, {"frequency_cm-1": 1012, "symmetry": "Eu (⊥ c)", "relative_intensity": 100, "raman_active": false, "kinetic_energy": "O 56%, P 44%", "motion": "stretches P–O antisymmetrically"}, {"frequency_cm-1": 1091, "symmetry": "A1g", "relative_intensity": null, "raman_active": true, "kinetic_energy": "O 57%, P 43%", "motion": "stretches P–O antisymmetrically"}, {"frequency_cm-1": 1096, "symmetry": "A2u (∥ c)", "relative_intensity": 53, "raman_active": false, "kinetic_energy": "O 64%, P 36%", "motion": "stretches P–O antisymmetrically"}]}}, "measured": ["The measured highest Raman-active phonon that isn't an LO mode is 1095 cm⁻¹, by Raman spectroscopy (quoted by Zhai et al., Solid State Communications, 2011).", "A measured frequency includes anharmonicity, which a harmonic one leaves out, and a mode that the measurement doesn't see can lie higher."], "ground_state": {"method": "r²SCAN", "program": "dft", "energy_above_hull_meV_per_atom": 15, "magnetic_order": "none"}, "notes_on_the_results": {"notes": ["No line or strength counts as a value, since the structure is unstable.", "The Born charges, as means over directions and each element's atoms, are 2.59 for Ca, 3.40 for P and −1.82 for O.", "An imaginary frequency means that in r²SCAN the crystal would distort along that vibration. Moving the atoms along the vibration at 46i cm⁻¹ would lower the space group to R-3.", "The remaining notes are on the crystal's structure and ground state.", "The crystal lies 15 meV per atom above another structure of this formula, one from the Materials Project in space group R3."]}, "run_times": {"this_property": ["r²SCAN DFPT Γ-point phonons, permittivity and Born charges with their ground state (13 atoms, 108 k-points, 108-point k-mesh for the density and further k-points of its own for the field's response): 18 s on 16 vCPUs (AMD EPYC)."]}}